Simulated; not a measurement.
{"formula": "RuAl2", "space_group": "Fddd", "property": "core-level shift in X-ray photoemission", "of": {"line": "Ru 3d", "reference": "ruthenium, in space group 194"}, "method": {"name": "r²SCAN without spin–orbit coupling, with a core electron taken out of one atom in a supercell of 48 atoms, and the valence electrons relaxed (ΔSCF). Our own script subtracts the reference crystal's result", "program": "VASP 6.6.1, with our DFT code and pydefect 0.10.1 for a charged supercell's images", "known_error": "In our tests on 31 lines of mostly covalent crystals with a gap and no oxygen or halogen, it missed the measured shifts by 0.3 eV on average, usually too high, and by about 0.9 in diamond, AlN and ZnS, while in ionic oxides most shifts were about 1 eV too high."}, "notes": ["The hole leaves the supercell charged. The screening part includes a correction of +0.12 eV for its periodic images, with the electrons' permittivity of 17.7 to 21.4 that our DFT code gives in r²SCAN.", "Counted from the valence band's top, as the known error's measurements of such crystals are too, a shift tells as much of that top as of the atom's charge. Counted from the Fermi level, as most spectra are, the line would lie higher by up to that top's real distance from the conduction band. The top is r²SCAN's, whose error differs between kinds of state, so a small shift between two crystals with unlike tops may be the functional's.", "A positive shift is a higher binding energy than the reference's. The initial-state part is from the level's depth in the ground state, and the screening part is positive where the hole is screened less well than in the reference. Satellites, vibrations and surfaces are left out.", "The level's depth is from the crystal's own cell, and the screening part from two runs of the supercell with the same settings, with the hole and without. There the hole's atom is a species of its own, and the others may have softer PAW files.", "The reference was calculated at its measured structure.", "The remaining notes are on the crystal's structure and ground state.", "In an intermetallic compound, boride, carbide or silicide of a transition metal, the gap in r²SCAN can be too wide as well as too narrow."], "structure": {"origin_choice": 2, "cell": {"a": 4.707, "b": 7.979, "c": 8.783}, "sites": [["Ru", "8a", 0.125, 0.125, 0.125], ["Al", "16f", 0.125, 0.454, 0.125]], "relaxed_in": "r²SCAN", "starting_structure": "a calculated one from the Materials Project"}, "values": {"binding_energy_from_the_valence_band_top_eV": 280.0, "binding_energy_shift_eV": 0.0, "initial_state_part_eV": -0.46, "screening_part_eV": 0.46, "counted_from": "the valence band's top", "reference_counted_from": "the Fermi level"}, "ground_state": {"method": "r²SCAN", "program": "our DFT code", "energy_above_hull_meV_per_atom": 0, "magnetic_order": "none"}, "run_times": {"this_property": ["Our DFT code, r²SCAN DFPT permittivity and Born charges with their ground state (6 atoms, 384 k-points, further k-points of its own for the field's response): 11 s on 16 vCPUs (AMD EPYC).", "pydefect, image-charge correction: 1 s on 4 vCPUs (AMD EPYC).", "Its runs, timed or not, include those on its reference."]}}